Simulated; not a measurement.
{"molecule": "ZnCl2(NHMe2)", "what": "The cross section and rate for the ionisation of dichloro(dimethylamine)zinc by electrons, with its polarisability, in the gas", "formula": "C2H7Cl2NZn", "ligands": {"NHMe2": "dimethylamine"}, "about": "Each species is calculated as one molecule in vacuum, in its lowest form found. Molecules are chosen to fill series, and some have never been made.", "series": ["The ions of MCl2(NHMe2), in the gas", "The ions of Zn(NHMe2)X2, in the gas", "The ions of ZnCl2L (L neutral), in the gas"], "method": {"structure": "The lowest form found of the neutral, a singlet, from starts that the learned potential OrbMol-v2 proposed. It was relaxed in ωB97X-D3(BJ), in PySCF.", "cross_section": "The binary-encounter-Bethe (BEB) model of Kim and Rudd (Phys. Rev. A 50, 3954), a formula with no fitted constant, on the binding and kinetic energies of Hartree–Fock orbitals from PySCF 2.15.1. Those are in def2-TZVP. The level with the largest share (89%) of the orbital that ωB97X-D3(BJ)'s ion lacks is moved to ωB97M-V's vertical ionisation energy, as is any that lies above that, and the others keep Hartree–Fock's energies, which are often too deep. The rates depend strongly on those levels, so they're rougher than the peak. It's the total over all the ions that a collision gives, but leaves out excitation followed by autoionisation. Orbitals of like energies are listed together. Atoms beyond Ne have that basis uncontracted, and SBKJC core potentials, after Huo and Kim (Chem. Phys. Lett. 319, 576). Ionisation from those cores is left out.", "on_G₀W₀'s_levels": "The same sum, on ωB97X-D3(BJ)'s orbitals in that basis, with their binding energies from PySCF's G₀W₀ (density-fitted, by analytic continuation), and with no level moved. Each estimates a band of the photoelectron spectrum, without spin–orbit coupling, though beyond about 20 eV a real band often breaks up into satellites. Levels that DFT puts deeper than 40 eV only keep DFT's energies, and are marked so. A level's make-up is Löwdin's, in the free atoms' orbitals.", "dipole_and_polarisability": "ωB97M-V without its VV10 term, in PySCF, with all electrons in x2c-TZVPPall and diffuse functions. The polarisability is the electronic part alone, from the dipole in small static fields."}, "checks_against_measurements": ["On 13 measured peak cross sections of main-group molecules (etchants, CO2 and halides of Si, Ga, Ge and Sn), BEB on Hartree–Fock's levels is off by a mean of 1.54 Å² (20.6%), and it misses the limits that were set beforehand (20% in values, 50% in their differences, and 85% of those with the right sign). Its mean signed error is -9.8%, and its largest is 3.71 Å². Its differences between related molecules are 38% off, and 10 of the 11 that are clearly not zero have the right sign. On those 13, BEB on G₀W₀'s levels is off by 22.7%, and misses the limits too. On 7 more (alcohols, oxides of nitrogen and C2H2), which are too few to judge, the two are off by 12.5% and 20.6%, or 16.1% and 19.5% with a rough value for SiMe4.", "The rates, and the cross sections away from the peak, aren't checked.", "On 240 measured photoelectron bands up to 20 eV, of 50 small closed-shell molecules with no metal (matched in order), G₀W₀ is off by a mean of 0.24 eV (1.6%) and at most 1.0 eV, which passes the limit of 3% that was set beforehand. On 58 measured first bands of closed shells, many with heavy atoms, G₀W₀ is off by a mean of 0.15 eV (1.3%) and at most 0.5 eV, which passes the limit of 3% that was set beforehand. Radicals' aren't checked.", "On 16 measured polarisabilities (of hydrides, halides, three metallocenes and OsO4), ωB97M-V is off by a mean of 0.31 Å³ (3.6%), which passes the limit of 6% that was set beforehand, as do its trends. It had no case like this one, so this counts as unchecked."], "doubts": ["Some of these results are doubtful; see the notes after them."], "vertical_ionisation_energy_eV": {"ωB97M-V": 10.33, "PBE0-D3(BJ)": 9.87, "r²SCAN-D4": 9.54, "B2GP-PLYP-D3(BJ)": 10.43, "CCSD(T)": 10.45}, "Hartree–Fock_orbitals_[binding_eV,kinetic_eV,electrons]": [[11.4, 27.4, 2], [11.4, 32.7, 4, "moved to the ionisation energy"], [11.8, 22.1, 2], [12.4, 30.6, 4], [13.9, 31.4, 2], [15.4, 33.0, 4], [16.1, 28.0, 2], [17.6, 37.0, 2], [18.5, 34.2, 2], [19.7, 42.0, 2], [22.2, 289.6, 10], [24.9, 43.1, 2], [27.2, 37.4, 2], [28.0, 17.4, 2], [28.3, 22.9, 2], [34.7, 47.4, 2], [106.8, 151.0, 6], [159.0, 79.1, 2], [307.3, 436.0, 4], [425.4, 601.9, 2]], "BEB_cross_section_Å²": {"12 eV": 0.498, "15 eV": 2.34, "20 eV": 5.82, "30 eV": 11.0, "50 eV": 15.5, "70 eV": 16.6, "100 eV": 16.2, "200 eV": 13.1, "500 eV": 7.97, "1000 eV": 4.94}, "its_peak": {"eV": 76, "Å²": 16.6}, "BEB_rate_coefficient_for_Maxwellian_electrons_m³_per_s": {"kT = 2 eV": {"value": 3.5e-16, "with_the_methods'_highest_and_lowest_ionisation_energies": [3.3e-16, 4.7e-16]}, "kT = 3 eV": {"value": 3.1e-15, "with_the_methods'_highest_and_lowest_ionisation_energies": [3e-15, 3.7e-15]}, "kT = 5 eV": {"value": 2.1e-14, "with_the_methods'_highest_and_lowest_ionisation_energies": [2e-14, 2.3e-14]}, "kT = 10 eV": {"value": 1.1e-13, "with_the_methods'_highest_and_lowest_ionisation_energies": [1.1e-13, 1.2e-13]}}, "on_G₀W₀'s_levels": {"G₀W₀_levels_[binding_eV,kinetic_eV,electrons,make-up]": [[10.6, 49.5, 2, "72% Cl 3p"], [10.8, 34.2, 4, "96% Cl 3p"], [11.2, 22.8, 2, "98% Cl 3p"], [11.6, 35.9, 2, "61% Cl 3p, 22% N 2p"], [11.8, 29.6, 2, "91% Cl 3p"], [13.2, 37.4, 2, "41% Cl 3p"], [14.7, 34.0, 4, "48% C 2p, 36% H 1s"], [15.3, 29.8, 2, "60% C 2p, 36% H 1s"], [16.5, 70.0, 2, "41% C 2p, 27% N 2p"], [16.9, 148.7, 2, "43% Zn 3d, 28% C 2p"], [17.3, 270.9, 6, "89% Zn 3d"], [17.4, 291.6, 2, "97% Zn 3d"], [17.7, 158.0, 2, "48% Zn 3d, 20% C 2p"], [18.5, 64.5, 2, "34% N 2p, 28% C 2p"], [22.5, 39.7, 2, "35% H 1s, 28% C 2s"], [23.6, 16.2, 2, "98% Cl 3s"], [23.8, 18.5, 2, "87% Cl 3s"], [24.3, 38.5, 2, "48% C 2s, 30% H 1s"], [30.0, 48.1, 2, "49% N 2s, 20% C 2s"], [90.9, 150.4, 6, "100% Zn 3p", "DFT's"], [138.1, 78.7, 2, "100% Zn 3s", "DFT's"], [281.3, 435.5, 4, "99% C 1s", "DFT's"], [394.2, 601.4, 2, "100% N 1s", "DFT's"]], "BEB_cross_section_Å²": {"12 eV": 0.544, "15 eV": 2.51, "20 eV": 6.21, "30 eV": 11.7, "50 eV": 16.4, "70 eV": 17.5, "100 eV": 17.3, "200 eV": 14.2, "500 eV": 8.73, "1000 eV": 5.44}, "its_peak": {"eV": 78, "Å²": 17.6}, "BEB_rate_coefficient_for_Maxwellian_electrons_m³_per_s": {"kT = 2 eV": 3.7e-16, "kT = 3 eV": 3.2e-15, "kT = 5 eV": 2.2e-14, "kT = 10 eV": 1.2e-13}, "agreement": "Its first level, at 10.57 eV, is 2% above ωB97M-V's vertical ionisation energy. Its peak is 6% above that on Hartree–Fock's levels, and its rate at kT = 3 eV is 6% above theirs."}, "in_ωB97M-V": {"dipole_moment_D": 6.33, "mean_polarisability_Å³": 13.0}, "atoms_in_ωB97X-D3(BJ)_Å": "Zn 0.000 0.000 0.000; Cl -2.076 -0.001 0.548; Cl 2.006 0.563 0.524; C 0.619 -0.019 -2.880; N 0.128 -0.962 -1.859; C 0.973 -2.165 -1.759; H 0.712 -0.502 -3.868; H -0.075 0.830 -2.960; H 1.603 0.358 -2.568; H -0.825 -1.236 -2.084; H 1.072 -2.674 -2.733; H 1.969 -1.867 -1.403; H 0.534 -2.863 -1.031", "notes_on_the_results": {"doubts": ["In B2GP-PLYP-D3(BJ), ZnCl2(NHMe2)⁺ at the neutral's structure slid away from the electronic state that it started in."]}, "run_times": ["ωB97X-D3(BJ) relaxations of a neutral species, with its vibrations, and its single points in four functionals and with spin–orbit coupling, and its ions at that structure, its Hartree–Fock orbitals and its dipole in small fields, in PySCF (13 atoms): 409 s on 8 vCPUs (AMD EPYC).", "ωB97X-D3(BJ) single points of a neutral and its cation, with the neutral's Hartree–Fock orbitals and G0W0 levels, in PySCF (13 atoms): 141 s on 4 vCPUs (AMD EPYC)."]}